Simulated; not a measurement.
{"formula": "BaSc2S4", "space_group": "Pnma", "property": "elastic stiffness", "method": {"name": "r²SCAN, from the stresses under strains of about 1% with the atoms relaxed, at 0 K", "program": "dft", "known_error": "In our tests of r²SCAN on semiconductors and insulators without moments, the bulk modulus was typically 6% from the measured one (167 crystals), and the shear modulus 4%, mostly too high (57)."}, "notes": ["The constants are the independent ones, in Voigt's notation, with x along a and y in the plane of a and b.", "The first three moduli are a polycrystal's, as Hill's means of Reuss's and Voigt's bounds, and they give the sound speeds and the Debye temperature. The hydrostatic bulk modulus is a single crystal's, in the limit of zero pressure. The minimum conductivity is Cahill's estimate of what vibrations alone would carry in the same solid fully disordered, at high temperature, and isn't the crystal's.", "An elastically stable crystal can still have unstable vibrations.", "The remaining notes are on the crystal's structure and ground state.", "The gap in r²SCAN is typically 20 to 30% too narrow, by our tests."], "structure": {"cell": {"a": 11.963, "b": 3.841, "c": 13.92}, "sites": [["Ba", "4c", 0.2404, 0.25, 0.1651], ["Sc", "4c", 0.0626, 0.25, 0.3929], ["Sc", "4c", 0.0776, 0.25, 0.9002], ["S", "4c", 0.0794, 0.25, 0.5746], ["S", "4c", 0.295, 0.25, 0.8503], ["S", "4c", 0.3824, 0.25, 0.5221], ["S", "4c", 0.475, 0.25, 0.2836]], "relaxed_in": "r²SCAN", "starting_structure": "a calculated one from the Alexandria database"}, "values": {"bulk_modulus_GPa": 72.3, "shear_modulus_GPa": 41.2, "young_modulus_GPa": 104, "poisson_ratio": 0.26, "elastically_stable": true, "elastic_constants_GPa": {"C11": 123, "C12": 37.0, "C13": 48.1, "C22": 131, "C23": 52.0, "C33": 124, "C44": 47.5, "C55": 37.8, "C66": 41.8}, "density_g_per_cm3": 3.69, "hydrostatic_bulk_modulus_GPa": 72.2, "bulk_modulus_bounds_GPa": [72.2, 72.4], "shear_modulus_bounds_GPa": [40.9, 41.4], "universal_anisotropy_index": 0.07, "bulk_over_shear_modulus": 1.76, "young_moduli_along_x_y_z_GPa": [102, 106, 93.1], "linear_compressibilities_along_x_y_z_per_TPa": [5.13, 4.54, 4.18], "longitudinal_sound_speed_km_per_s": 5.87, "transverse_sound_speed_km_per_s": 3.34, "mean_sound_speed_km_per_s": 3.71, "debye_temperature_K": 390, "minimum_lattice_thermal_conductivity_W_per_m_K": 0.87}, "ground_state": {"method": "r²SCAN", "program": "dft", "energy_above_hull_meV_per_atom": 0, "magnetic_order": "none"}, "run_times": {"this_property": ["r²SCAN relaxation in a fixed cell for the elastic constants, 7 runs (28 atoms, 32 k-points): from 8 s (1 step) to 31 s (4 steps) on 16 vCPUs (AMD EPYC), summing to 2.9 min."]}}